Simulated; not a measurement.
{"formula": "Mn2Pd2Au3", "space_group": "C2/m", "property": "Bader charges", "method": {"name": "r²SCAN, with Bader's analysis of the density", "program": "our DFT code", "known_error": "In our tests on over 100 crystals, our DFT code's and VASP's mean charges of an element differed by 0.01 e in the median, and by about 0.3 e at most, in perchlorates, where our DFT code's match a calculation with all the electrons."}, "notes": ["Sites are numbered by element in the order of the structure's list, and are given only where an element's atoms differ by 0.05 e or more.", "A Bader charge is not an oxidation state: in a salt it's usually smaller, and in an alloy it also counts how the atoms share the space.", "Our own script averages the atoms' charges, and gives any maximum of the density on a bond between two like atoms of a non-metal or metalloid to those atoms.", "Electrons between the atoms, as in an electride, count as an atom's unless the density has a maximum there.", "The values leave out spin–orbit coupling.", "The remaining notes are on the crystal's structure and ground state.", "r²SCAN can give a metal moments that are too large, or that the real one lacks, and can choose the wrong order."], "caution": "The crystal's structure or ground state is in some doubt; see the notes after the results.", "structure": {"cell": {"a": 8.919, "b": 3.922, "c": 6.495, "beta": 99.06}, "sites": [["Mn", "4i", 0.4216, 0, 0.2736], ["Pd", "4i", 0.2831, 0, 0.8563], ["Au", "2a", 0, 0, 0], ["Au", "4i", 0.1385, 0, 0.4264]], "relaxed_in": "r²SCAN", "starting_structure": "a calculated one from the Alexandria database"}, "values": {"mean_charges_e": {"Mn": 1.01, "Pd": -0.27, "Au": -0.49}, "charges_of_unlike_sites_e": {"Au1": -0.45, "Au2": -0.51}, "mean_basin_volumes_Å3": {"Mn": 11.1, "Pd": 16.4, "Au": 19.1}}, "ground_state": {"method": "r²SCAN", "program": "our DFT code", "energy_above_hull_meV_per_atom": 26, "magnetic_order": "antiferromagnetic"}, "notes_on_the_results": {"notes": ["The remaining notes are on the crystal's structure and ground state.", "The crystal's relaxation moved far from the starting structure."]}, "run_times": {"this_property": ["Our DFT code, r²SCAN single point with Bader charges (14 atoms, 455 k-points, spin-polarised): 2.5 min on 16 vCPUs (Intel Xeon)."]}}